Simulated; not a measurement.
{"material": "amorphous SiO₂/largely crystalline HfO₂ with an oxide layer of 50% Be and 50% Nb", "family": "dipole layers between amorphous silica and largely crystalline hafnia", "design": {"dopant": "Nb", "codopant": "Be", "share": 50}, "added_cations_1e14_per_cm2": {"Be": 3.63, "Nb": 3.63}, "method": "Learned potentials made this structure. NEP89 quenched the two films, and PET-MAD relaxed them, and then, with every mass set to 25 u, melted the middle of the stack at 5000 K, held it at 3200 K for 4.5 ps, cooled it to 1400 K in 9 ps and then to 100 K, and relaxed it. r²SCAN at 500 eV (PAW, Γ point, dipole correction) then relaxed it for up to 12 steps, towards 0.12 eV/Å. Atoms tagged 0 stayed where the potentials put them, and those tagged 2 moved as one body. The undoped stacks' and crystalline oxides' values were calculated beforehand in the DFT code, with the same PAW files. A threshold shift is the vacuum step of a blank, which is the same stack with a layer of HfO₂, less this stack's.", "check_against_measurements": "This method missed its check: for six elements, differences between mean shifts were 0.32 V off, where 0.25 was allowed and predicting no change gives 0.44. That supports a large change's direction, and not its size. The other quantities are unchecked. No measured shift was compared for Be. No measured shift was compared for Nb.", "limits": "There is no silicon channel, gate metal or fixed charge, and the layer was put at the interface by hand. The potentials have no explicit long-range electrostatics. PET-MAD's energies favour large dipoles more than r²SCAN's do, so it probably exaggerates differences between layers. The slab's free faces can set its gap. The melt's height is fixed by an assumed volume for each oxide, which the added thickness mostly repeats.", "note": "This is one small glass. Its step scatters from glass to glass by 0.6 to 1.2 V, depending on the layer, so only the mean of many is a prediction. A state's shares are as the DFT code divides it among the atoms, and another division would give other shares.", "zero_of_the_shifts": "The blank only adds HfO₂ to HfO₂, which should shift nothing, yet its vacuum step lies 0.26 ± 0.05 V from that of the stack with no layer, for an unknown cause. So the zero of these shifts is unsure by about that much, and those from the blank were mostly more negative than the measured ones. This layer's mean shift is negative from the blank and positive from the stack with no layer, so the calculation doesn't show which way it moves a threshold.", "threshold_shift_of_all_cells_V": {"mean": -0.103, "standard_error": 0.074, "cells": 126, "mean_from_the_stack_with_no_layer": 0.166}, "r2SCAN": {"vacuum_step_hafnia_less_silica_eV": -1.68, "slab_gap_eV": 3.307, "highest_filled_state_shares": {"Si": 0.0, "O": 0.96, "Hf": 0.04, "Nb": 0.0, "Be": 0.0}, "lowest_empty_state_shares": {"Si": 0.0, "O": 0.29, "Hf": 0.07, "Nb": 0.64, "Be": 0.0}, "threshold_shift_V": 0.172, "largest_force_left_eV_per_angstrom": 0.069, "dopants": {"Be": {"effective_coordination_number": 3.22, "oxygen_bond_angstrom": 1.575, "share_of_its_oxygens_on_Si": 0.43, "share_of_its_oxygens_on_Hf": 0.5}, "Nb": {"effective_coordination_number": 4.79, "oxygen_bond_angstrom": 1.935, "share_of_its_oxygens_on_Si": 0.19, "share_of_its_oxygens_on_Hf": 0.76}}, "Si_O_Si_bridges": 42, "oxygens_on_one_Si": 12, "O_O_bonds": 0}, "structure_from_the_learned_potentials": {"cell_angstrom": [10.5, 10.5, 29.0], "elements": "Si O O O O O O Si O Si O O Si O Si Si O O O O O O O Si O Si Si Si O Si O O Si O Si O O O Si Si O O O O O O Si Si O O O O O O Si Si O O O O O Si Si O O O O Si O Si O Si O Hf Hf O Hf Hf Hf O O Hf Hf O O Hf Hf O Hf O O O O O O O Hf O Hf Hf O O O Hf O O O O O O Hf O O Hf O O O Hf O O O Hf O O O Hf O Hf O O O O O O O Hf Hf O Hf Hf O O O O O O Nb O Nb O O O O O Be O Nb Be Be O Nb Be O O O O", "tags": "0001010101010001011001101010100111000001011010011110001100101100101111101222212122212212112121222111122122112211111112222221122111212121122121111111111111111111111111", "positions_angstrom": [[4.192, 7.309, 6.502], [10.113, 2.678, 7.178], [5.676, 0.878, 5.38], [4.284, 4.738, 12.498], [7.445, 2.252, 6.885], [1.546, 9.109, 15.516], [2.158, 2.069, 6.656], [3.958, 8.777, 11.263], [2.629, 6.923, 6.274], [2.82, 1.996, 16.111], [1.363, 6.406, 8.602], [9.874, 10.378, 14.802], [7.486, 5.762, 8.836], [6.693, 7.176, 8.723], [5.198, 10.013, 6.199], [8.153, 0.432, 10.154], [8.448, 8.192, 6.635], [7.684, 5.25, 10.358], [0.293, 8.307, 13.299], [10.499, 6.681, 6.235], [5.989, 3.708, 5.512], [3.548, 3.07, 10.606], [2.667, 8.444, 10.317], [3.377, 1.341, 7.452], [1.427, 0.235, 13.303], [1.363, 6.176, 6.975], [1.492, 1.748, 12.716], [5.959, 2.256, 6.262], [4.277, 10.256, 11.892], [1.162, 3.162, 7.338], [6.44, 9.789, 7.22], [8.08, 4.475, 12.95], [1.348, 7.549, 9.814], [9.383, 10.364, 10.989], [8.837, 1.728, 7.482], [5.156, 6.067, 6.142], [8.263, 9.516, 9.038], [6.666, 4.734, 7.882], [5.213, 7.354, 9.34], [0.01, 6.913, 12.506], [4.788, 8.552, 5.596], [5.36, 2.242, 12.292], [4.748, 6.082, 10.247], [4.737, 2.256, 7.362], [6.802, 0.531, 11.062], [1.644, 3.34, 8.894], [6.424, 5.077, 6.288], [5.648, 0.634, 12.282], [5.976, 0.226, 13.828], [1.361, 2.638, 15.831], [0.916, 6.768, 11.18], [8.926, 6.031, 8.153], [8.643, 1.626, 9.09], [3.774, 10.405, 6.868], [4.048, 3.164, 12.143], [7.796, 5.68, 11.945], [4.245, 7.67, 8.099], [7.83, 5.786, 5.787], [5.263, 8.638, 10.297], [1.404, 4.589, 6.651], [0.264, 8.587, 9.317], [0.724, 9.578, 14.21], [8.938, 6.659, 6.642], [8.978, 0.225, 6.87], [2.914, 2.494, 13.106], [2.813, 1.052, 8.949], [8.941, 6.838, 12.083], [2.322, 2.279, 9.913], [1.381, 1.705, 11.094], [4.824, 6.15, 11.896], [6.362, 6.356, 12.336], [8.029, 9.513, 7.428], [7.74, 5.559, 17.564], [9.552, 1.501, 23.194], [4.304, 9.334, 22.092], [0.805, 7.895, 23.617], [6.053, 1.499, 23.194], [2.5, 5.674, 19.547], [9.552, 6.75, 23.192], [0.555, 6.689, 19.592], [2.554, 8.218, 21.8], [7.802, 9.337, 22.096], [2.554, 6.747, 23.19], [4.331, 4.292, 19.916], [0.8, 5.455, 23.559], [0.803, 4.084, 22.091], [8.023, 3.438, 17.265], [7.798, 5.457, 23.566], [2.536, 0.408, 19.503], [0.876, 9.445, 19.919], [7.804, 2.649, 23.62], [4.024, 7.514, 12.338], [6.053, 2.97, 21.804], [9.788, 9.957, 17.832], [7.804, 7.899, 23.62], [4.302, 7.896, 23.618], [7.802, 4.087, 22.094], [2.625, 4.372, 17.951], [7.462, 7.761, 17.478], [6.09, 0.32, 19.428], [7.622, 1.692, 16.014], [2.553, 2.967, 21.799], [4.301, 2.646, 23.618], [4.202, 8.254, 18.312], [7.798, 0.208, 23.568], [9.541, 0.248, 21.609], [7.667, 1.687, 19.022], [4.168, 9.557, 19.916], [0.806, 2.646, 23.618], [2.549, 0.243, 21.608], [0.862, 3.091, 18.258], [7.676, 6.99, 19.597], [2.496, 9.56, 17.896], [4.333, 2.914, 18.258], [4.208, 6.814, 19.792], [1.379, 5.247, 15.851], [7.879, 9.826, 20.02], [0.804, 9.334, 22.092], [9.552, 8.222, 21.804], [6.048, 0.247, 21.608], [0.8, 0.205, 23.561], [4.303, 4.085, 22.091], [2.55, 5.493, 21.607], [9.756, 4.38, 18.123], [6.112, 9.067, 18.374], [6.053, 6.748, 23.193], [6.047, 5.496, 21.606], [6.052, 5.532, 19.498], [9.674, 1.96, 17.481], [2.532, 1.745, 17.805], [4.304, 0.205, 23.564], [7.846, 4.469, 19.963], [6.054, 8.22, 21.805], [0.739, 1.555, 19.597], [9.541, 5.497, 21.607], [5.568, 0.077, 15.811], [9.343, 0.628, 19.497], [9.553, 2.972, 21.804], [2.553, 1.498, 23.191], [0.757, 8.298, 18.259], [4.303, 5.454, 23.563], [5.987, 4.012, 17.919], [0.32, 5.612, 13.436], [1.058, 4.157, 19.972], [2.418, 6.979, 17.828], [4.058, 5.726, 15.944], [0.444, 4.196, 14.681], [9.222, 3.968, 15.409], [8.938, 0.41, 16.304], [6.809, 4.101, 15.424], [4.072, 2.974, 16.193], [4.422, 9.002, 16.287], [6.783, 7.047, 15.638], [9.477, 7.374, 17.822], [2.882, 9.639, 16.15], [5.599, 6.713, 17.838], [5.85, 5.559, 16.186], [2.648, 5.578, 16.694], [7.969, 4.145, 14.391], [7.505, 9.615, 16.319], [9.214, 5.865, 19.318], [9.68, 9.325, 9.92], [5.419, 1.097, 17.575], [3.364, 0.58, 15.558], [4.27, 1.559, 19.764], [0.414, 2.762, 13.36]]}, "structure_after_r2SCAN": {"cell_angstrom": [10.5, 10.5, 29.0], "elements": "Si O O O O O O Si O Si O O Si O Si Si O O O O O O O Si O Si Si Si O Si O O Si O Si O O O Si Si O O O O O O Si Si O O O O O O Si Si O O O O O Si Si O O O O Si O Si O Si O Hf Hf O Hf Hf Hf O O Hf Hf O O Hf Hf O Hf O O O O O O O Hf O Hf Hf O O O Hf O O O O O O Hf O O Hf O O O Hf O O O Hf O O O Hf O Hf O O O O O O O Hf Hf O Hf Hf O O O O O O Nb O Nb O O O O O Be O Nb Be Be O Nb Be O O O O", "tags": "0001010101010001011001101010100111000001011010011110001100101100101111101222212122212212112121222111122122112211111112222221122111212121122121111111111111111111111111", "positions_angstrom": [[4.192, 7.309, 6.502], [10.113, 2.678, 7.178], [5.676, 0.878, 5.38], [4.2, 4.74, 12.487], [7.445, 2.252, 6.885], [1.481, 9.038, 15.374], [2.158, 2.069, 6.656], [3.944, 8.783, 11.242], [2.629, 6.923, 6.274], [2.873, 1.922, 15.795], [1.363, 6.406, 8.602], [9.876, 10.365, 14.471], [7.486, 5.762, 8.836], [6.693, 7.176, 8.723], [5.198, 10.013, 6.199], [8.145, 0.434, 10.13], [8.448, 8.192, 6.635], [7.645, 5.2, 10.323], [0.285, 8.221, 13.163], [10.499, 6.681, 6.235], [5.989, 3.708, 5.512], [3.537, 3.056, 10.597], [2.653, 8.439, 10.316], [3.377, 1.341, 7.452], [1.509, 0.124, 13.145], [1.363, 6.176, 6.975], [1.446, 1.658, 12.614], [5.959, 2.256, 6.262], [4.228, 10.292, 11.809], [1.162, 3.162, 7.338], [6.44, 9.789, 7.22], [8.138, 4.36, 12.783], [1.344, 7.557, 9.784], [9.344, 10.363, 11.006], [8.837, 1.728, 7.482], [5.156, 6.067, 6.142], [8.263, 9.516, 9.038], [6.666, 4.734, 7.882], [5.213, 7.354, 9.34], [-0.028, 6.838, 12.38], [4.788, 8.552, 5.596], [5.305, 2.241, 12.312], [4.738, 6.084, 10.245], [4.737, 2.256, 7.362], [6.752, 0.577, 10.954], [1.644, 3.34, 8.894], [6.424, 5.077, 6.288], [5.618, 0.644, 12.172], [6.033, 0.141, 13.654], [1.391, 2.556, 15.59], [0.909, 6.704, 11.093], [8.926, 6.031, 8.153], [8.643, 1.626, 9.09], [3.774, 10.405, 6.868], [3.996, 3.163, 12.138], [7.775, 5.62, 11.891], [4.245, 7.67, 8.099], [7.83, 5.786, 5.787], [5.262, 8.635, 10.297], [1.404, 4.589, 6.651], [0.257, 8.607, 9.327], [0.719, 9.507, 14.024], [8.938, 6.659, 6.642], [8.978, 0.225, 6.87], [2.813, 2.496, 13.061], [2.813, 1.052, 8.949], [8.894, 6.806, 12.005], [2.321, 2.275, 9.887], [1.354, 1.656, 11.008], [4.796, 6.136, 11.889], [6.34, 6.248, 12.352], [8.029, 9.513, 7.428], [7.806, 5.516, 17.21], [9.613, 1.463, 22.826], [4.365, 9.296, 21.725], [0.866, 7.857, 23.249], [6.114, 1.461, 22.826], [2.554, 5.632, 19.186], [9.613, 6.712, 22.825], [0.614, 6.674, 19.212], [2.615, 8.18, 21.432], [7.863, 9.299, 21.728], [2.614, 6.709, 22.822], [4.385, 4.257, 19.569], [0.861, 5.417, 23.191], [0.864, 4.046, 21.723], [8.054, 3.379, 17.046], [7.859, 5.419, 23.198], [2.602, 0.369, 19.163], [0.92, 9.408, 19.547], [7.865, 2.611, 23.252], [4.041, 7.528, 12.33], [6.114, 2.932, 21.437], [9.855, 9.921, 17.483], [7.865, 7.86, 23.252], [4.363, 7.858, 23.251], [7.862, 4.049, 21.726], [2.707, 4.322, 17.614], [7.53, 7.707, 17.11], [6.142, 0.271, 19.078], [7.693, 1.68, 15.734], [2.614, 2.929, 21.431], [4.362, 2.608, 23.25], [4.254, 8.188, 17.979], [7.859, 0.17, 23.201], [9.602, 0.21, 21.241], [7.711, 1.655, 18.674], [4.26, 9.52, 19.566], [0.866, 2.608, 23.25], [2.61, 0.205, 21.24], [0.92, 3.035, 17.915], [7.732, 6.954, 19.232], [2.58, 9.521, 17.586], [4.388, 2.874, 17.922], [4.261, 6.775, 19.455], [1.387, 5.15, 15.616], [7.934, 9.786, 19.639], [0.864, 9.296, 21.724], [9.613, 8.184, 21.437], [6.109, 0.209, 21.24], [0.861, 0.167, 23.193], [4.364, 4.047, 21.724], [2.611, 5.455, 21.239], [9.814, 4.342, 17.822], [6.144, 9.065, 17.929], [6.114, 6.709, 22.825], [6.108, 5.458, 21.239], [6.106, 5.492, 19.149], [9.73, 1.913, 17.22], [2.606, 1.693, 17.497], [4.364, 0.166, 23.196], [7.891, 4.417, 19.587], [6.115, 8.182, 21.437], [0.814, 1.519, 19.272], [9.602, 5.459, 21.24], [5.597, -0.1, 15.588], [9.423, 0.587, 19.142], [9.614, 2.933, 21.437], [2.614, 1.46, 22.823], [0.812, 8.273, 17.857], [4.364, 5.416, 23.195], [6.025, 3.988, 17.593], [0.278, 5.511, 13.253], [1.121, 4.131, 19.615], [2.487, 6.927, 17.468], [4.106, 5.657, 15.61], [0.431, 4.093, 14.469], [9.234, 3.884, 15.224], [8.973, 0.388, 15.989], [6.804, 4.01, 15.145], [4.113, 2.907, 15.854], [4.391, 8.858, 15.94], [6.838, 7.005, 15.295], [9.537, 7.328, 17.442], [2.896, 9.561, 15.883], [5.665, 6.672, 17.5], [5.9, 5.511, 15.846], [2.705, 5.512, 16.364], [8.004, 3.997, 14.2], [7.596, 9.551, 15.971], [9.284, 5.843, 18.95], [9.67, 9.333, 9.936], [5.462, 1.053, 17.246], [3.379, 0.48, 15.287], [4.334, 1.53, 19.44], [0.289, 2.595, 13.222]]}, "run_times": ["melt and quench of 2 cells with the learned potential PET-MAD, 64 runs (166 atoms): 3,505 to 8,430 s each on 4 vCPUs (AMD EPYC).", "r²SCAN relaxation, 128 runs (166 atoms): 115 to 928 s each on 16 vCPUs (AMD EPYC, Intel Xeon).", "HSE06 single point, 4 runs (166 atoms): 408 to 660 s each on 16 vCPUs (AMD EPYC, Intel Xeon)."]}